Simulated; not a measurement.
{"formula": "CrSnAsO6", "space_group": "P4_2nm", "property": "phonon spectrum", "method": {"name": "harmonic phonons by finite displacements in r²SCAN+U", "program": "The DFT code for the forces and phonopy 4.13 for the interpolation, with our own scripts for the force constants and sums", "known_error": "In our tests of r²SCAN on magnetic insulators, mostly with a U, the highest optical frequency at Γ, without any longitudinal shift, was typically 1% from the measured one and at worst 35% (17 crystals), and the entropy, which lacks the spins' part, up to 22% too low (4)."}, "notes": ["The force constants are from frozen waves at 8 distinct wavevectors, on a superlattice that is at least 9 Å across.", "Its magnetic state has less symmetry than its space group, as has any distortion that comes with it, which can split modes, and where it makes two kinds of one named point, the softer is listed.", "The LO–TO splitting is from Born charges and ε∞ found by perturbation theory with PBEsol+U, on the crystal as relaxed in PBEsol+U, with a U of 2.8 eV on Cr, so the longitudinal modes and the highest frequency are less sure than the rest.", "On a superlattice under 10 Å across the displacements may be off by 5% or more, since it has few of the long waves on which they rest.", "The sums over the modes are given whether or not the crystal survives to each temperature, and leave out anharmonicity, thermal expansion and the spins' part.", "An instability between the calculated wavevectors could be missed, as could a weak one to a uniform strain.", "The Debye temperature is that of a Debye spectrum with the same mean frequency, and can lie far from the usual one, which rests on the sound waves.", "The dispersion's lines are in the reciprocal axes of the conventional cell, and run from Γ up to the wave that doubles the primitive cell. A point with * is interpolated, which is least sure for the lowest branches, and can make a real mode imaginary. At ζ = 0 the longitudinal modes have their shift for that direction. On a superlattice under 10 Å across, a low mode with * can be off by half or more, as one was in our test of HfVGe. The moments make some equivalent directions unlike. Each line is only one of those, and its indices don't say which.", "The values leave out spin–orbit coupling.", "The remaining notes are on the crystal's structure and ground state.", "In our tests on oxides, the gap in r²SCAN with a U missed measured ones by 0.5 eV on average, and was about as often too wide as too narrow.", "r²SCAN+U can choose the wrong magnetic order, or give one to a crystal that really has none."], "structure": {"cell": {"a": 4.548, "c": 8.997}, "sites": [["Cr", "2a", 0, 0, 0], ["Sn", "2a", 0, 0, 0.3315], ["As", "2a", 0, 0, 0.6657], ["O", "4c", 0.1824, 0.1824, 0.8229], ["O", "4c", 0.1912, 0.1912, 0.5134], ["O", "4c", 0.2111, 0.2111, 0.1623]], "relaxed_in": "r²SCAN+U (U = 1 eV on Cr)", "starting_structure": "a calculated one from the Alexandria database"}, "values": {"has_imaginary_modes": false, "highest_frequency_cm-1": 817, "optical_frequencies_at_gamma_cm-1": [123, 123, 124, 176, 176, 193, 202, 223, 223, 287, 294, 294, 294, 304, 304, 319, 323, 323, 329, 329, 330, 344, 362, 362, 394, 416, 431, 496, 503, 504, 532, 532, 559, 559, 560, 584, 584, 587, 606, 614, 614, 631, 648, 648, 663, 687, 704, 754, 772, 795, 815], "frequencies_at_zone_boundary_cm-1": {"Z": [75, 75, 83, 83, 160, 160, 160, 160, 183, 183, 225, 225, 264, 264, 289, 289, 306, 306, 316, 316, 320, 320, 342, 342, 359, 359, 389, 389, 425, 425, 497, 497, 540, 540, 557, 557, 573, 573, 579, 579, 619, 619, 620, 620, 645, 645, 668, 668, 723, 723, 761, 761, 807, 807], "A": [112, 112, 132, 132, 175, 175, 192, 202, 241, 241, 255, 258, 265, 265, 266, 272, 280, 280, 289, 290, 305, 305, 332, 338, 391, 391, 399, 411, 413, 413, 504, 506, 506, 542, 542, 542, 556, 563, 572, 573, 573, 579, 586, 586, 621, 621, 650, 650, 736, 740, 778, 779, 808, 809], "M": [113, 113, 127, 127, 154, 154, 197, 197, 219, 219, 249, 249, 262, 262, 285, 285, 289, 289, 318, 318, 331, 331, 335, 335, 377, 377, 380, 380, 415, 415, 511, 511, 528, 528, 535, 535, 559, 559, 574, 574, 575, 575, 596, 596, 611, 611, 653, 653, 738, 738, 778, 778, 809, 809], "X": [136, 136, 157, 157, 179, 179, 186, 186, 204, 204, 221, 221, 248, 248, 267, 267, 293, 293, 320, 320, 326, 326, 348, 348, 374, 374, 390, 390, 416, 416, 492, 492, 518, 518, 537, 537, 558, 559, 564, 564, 595, 595, 626, 626, 667, 667, 677, 677, 731, 731, 769, 769, 814, 814], "R": [147, 147, 160, 160, 177, 177, 191, 191, 206, 206, 221, 221, 255, 255, 277, 277, 296, 296, 301, 301, 310, 310, 325, 325, 385, 385, 394, 394, 422, 422, 496, 496, 519, 519, 528, 528, 560, 560, 572, 572, 595, 595, 628, 628, 662, 662, 675, 675, 732, 732, 777, 777, 807, 807]}, "dispersion_cm-1": {"(ζ, 0, 0)": {"ζ = 0": [0, 0, 0, 123, 123, 124, 176, 177, 193, 202, 223, 232, 287, 294, 295, 295, 304, 305, 319, 323, 328, 329, 330, 344, 351, 362, 394, 417, 419, 431, 496, 503, 504, 532, 534, 559, 560, 580, 584, 586, 587, 606, 614, 615, 631, 648, 663, 687, 704, 754, 771, 772, 795, 815], "ζ = 1/4*": [79, 103, 121, 137, 143, 162, 166, 186, 193, 209, 214, 218, 266, 278, 284, 294, 296, 308, 311, 326, 333, 334, 342, 343, 352, 360, 394, 406, 419, 424, 497, 500, 512, 530, 533, 545, 558, 565, 573, 573, 588, 595, 623, 631, 633, 668, 669, 693, 705, 755, 758, 776, 803, 816], "ζ = 1/2": [136, 136, 157, 157, 179, 179, 186, 186, 204, 204, 221, 221, 248, 248, 267, 267, 293, 293, 320, 320, 326, 326, 348, 348, 374, 374, 390, 390, 416, 416, 492, 492, 518, 518, 537, 537, 558, 559, 564, 564, 595, 595, 626, 626, 667, 667, 677, 677, 731, 731, 769, 769, 814, 814]}, "(ζ, ζ, 0)": {"ζ = 0": [0, 0, 0, 123, 123, 124, 176, 177, 193, 202, 223, 232, 287, 294, 295, 295, 304, 305, 319, 323, 328, 329, 330, 344, 351, 362, 394, 417, 419, 431, 496, 503, 504, 532, 534, 559, 560, 580, 584, 586, 587, 606, 614, 615, 631, 648, 663, 687, 704, 754, 771, 772, 795, 815], "ζ = 1/4*": [82, 105, 123, 157, 164, 183, 186, 195, 197, 209, 215, 231, 245, 258, 277, 296, 299, 309, 312, 315, 330, 331, 340, 355, 356, 363, 391, 398, 417, 423, 497, 506, 507, 531, 538, 538, 555, 562, 567, 570, 592, 602, 605, 612, 648, 650, 668, 671, 717, 752, 756, 784, 807, 817], "ζ = 1/2": [113, 113, 127, 127, 154, 154, 197, 197, 219, 219, 249, 249, 262, 262, 285, 285, 289, 289, 318, 318, 331, 331, 335, 335, 377, 377, 380, 380, 415, 415, 511, 511, 528, 528, 535, 535, 559, 559, 574, 574, 575, 575, 596, 596, 611, 611, 653, 653, 738, 738, 778, 778, 809, 809]}, "(0, 0, ζ)": {"ζ = 0": [0, 0, 0, 123, 123, 124, 176, 176, 193, 202, 223, 223, 287, 294, 294, 294, 304, 304, 322, 323, 323, 329, 329, 330, 344, 362, 362, 394, 417, 431, 503, 503, 532, 532, 559, 559, 560, 584, 584, 584, 605, 615, 615, 631, 648, 648, 663, 687, 704, 709, 754, 772, 795, 815], "ζ = 1/4*": [41, 41, 83, 110, 110, 135, 180, 180, 188, 200, 224, 224, 257, 291, 291, 298, 302, 305, 305, 318, 318, 337, 337, 337, 361, 361, 362, 397, 419, 429, 500, 500, 536, 536, 558, 558, 564, 581, 582, 582, 609, 617, 617, 627, 647, 647, 664, 677, 716, 717, 756, 768, 800, 813], "ζ = 1/2": [75, 75, 83, 83, 160, 160, 160, 160, 183, 183, 225, 225, 264, 264, 289, 289, 306, 306, 316, 316, 320, 320, 342, 342, 359, 359, 389, 389, 425, 425, 497, 497, 540, 540, 557, 557, 573, 573, 579, 579, 619, 619, 620, 620, 645, 645, 668, 668, 723, 723, 761, 761, 807, 807]}}, "density_of_states": {"bin_width_cm-1": 50, "percent_of_modes": [0, 1, 5, 9, 8, 9, 12, 6, 5, 2, 9, 11, 6, 5, 3, 4, 4]}, "mean_frequency_cm-1": 428, "mean_frequency_by_element_cm-1": {"Cr": 322, "Sn": 219, "As": 306, "O": 501}, "debye_temperature_of_the_mean_frequency_K": 822, "widest_gap_cm-1": 61, "branch_groups": [{"branches": 30, "range_cm-1": [0, 431], "kinetic_energy_percent": {"O": 45, "Sn": 19, "Cr": 18, "As": 18}}, {"branches": 18, "range_cm-1": [492, 694], "kinetic_energy_percent": {"O": 93}}, {"branches": 4, "range_cm-1": [703, 784], "kinetic_energy_percent": {"O": 94}}, {"branches": 2, "range_cm-1": [795, 817], "kinetic_energy_percent": {"O": 97}}], "zero_point_energy_meV_per_atom": 79.6, "vibrational_free_energy_meV_per_atom": {"50 K": 80, "100 K": 79, "200 K": 73, "298 K": 61, "600 K": -8, "1000 K": -155}, "vibrational_entropy_J_per_K_mol_atoms": {"50 K": 0.4, "100 K": 2.5, "200 K": 8.6, "298 K": 14.7, "600 K": 28.9, "1000 K": 40.8}, "isochoric_heat_capacity_J_per_K_mol_atoms": {"50 K": 1.3, "100 K": 5.3, "200 K": 12.8, "298 K": 17.4, "600 K": 22.5, "1000 K": 24.0}, "isochoric_specific_heat_at_298_K_J_per_g_K": 0.459, "mean_on_site_force_constant_N_per_m": {"Cr": 367, "Sn": 449, "As": 501, "O": 270}, "rms_displacement_along_one_axis_at_298_K_Å": {"Cr": 0.052, "Sn": 0.051, "As": 0.049, "O": 0.068}, "rms_displacement_along_one_axis_at_0_K_Å": {"Cr": 0.035, "Sn": 0.029, "As": 0.03, "O": 0.051}, "rms_displacement_by_axis_at_298_K_Å": {"Cr": {"c": 0.047, "perpendicular to c": 0.054}, "Sn": {"c": 0.046, "perpendicular to c": 0.054}, "As": {"c": 0.044, "perpendicular to c": 0.051}, "O": {"c": 0.058, "perpendicular to c": 0.072}}}, "ground_state": {"method": "r²SCAN+U", "program": "dft", "energy_above_hull_meV_per_atom": 28, "magnetic_order": "antiferromagnetic"}, "notes_on_the_results": {"notes": ["The optical frequencies at Γ are without the shift of the longitudinal modes, which takes none above the highest.", "The zone's boundary is listed only where a wave doubles the cell. The softest mode there has 45% of its kinetic energy on Sn, 23% on O, 21% on As and 12% on Cr, and moves the atoms mostly perpendicular to c. Sn moves furthest.", "The forces are those of its calculated antiferromagnetic order at 0 K."]}, "run_times": {"this_property": ["r²SCAN+U single point, 245 runs (spin-polarised): from 22 s (36 atoms, 64 k-points) to 2.2 min (72 atoms, 32 k-points) on 16 vCPUs (AMD EPYC), summing to 4.1 h.", "PBEsol+U single point (36 atoms, 24 k-points, spin-polarised): 30 s on 4 vCPUs (AMD EPYC).", "PBEsol+U single point (36 atoms, 96 k-points, spin-polarised): 30 s on 16 vCPUs (AMD EPYC).", "PBEsol+U relaxation (36 atoms, 24 k-points, spin-polarised, 6 steps): 22 s on 16 vCPUs (AMD EPYC).", "PBEsol+U single point with band energies, 2 runs (36 atoms, 96 k-points, spin-polarised): 41 s (bands at 20 k-points) and 70 s (bands at 67 k-points) on 16 vCPUs (AMD EPYC).", "PBEsol+U DFPT permittivity and Born charges with their ground state (36 atoms, 54 k-points, further k-points of its own for the field's response, spin-polarised): 2.1 min on 16 vCPUs (AMD EPYC).", "phonopy, phonon spectrum and thermal properties from given force constants (18 atoms): 6 s on 4 vCPUs (AMD EPYC).", "phonopy, phonon density of states from given force constants (18 atoms): 3 s on 4 vCPUs (AMD EPYC).", "phonopy, phonon dispersion from given force constants (18 atoms): 2 s on 4 vCPUs (AMD EPYC).", "Together these used 66 vCPU-hours."]}}